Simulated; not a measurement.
{"material": "amorphous SiO₂/largely crystalline HfO₂ with an oxide layer of 50% Ge and 50% Pm", "family": "dipole layers between amorphous silica and largely crystalline hafnia", "design": {"dopant": "Pm", "codopant": "Ge", "share": 50}, "added_cations_1e14_per_cm2": {"Ge": 3.63, "Pm": 3.63}, "method": "Learned potentials made this structure. NEP89 quenched the two films, and PET-MAD relaxed them, and then, with every mass set to 25 u, melted the middle of the stack at 5000 K, held it at 3200 K for 4.5 ps, cooled it to 1400 K in 9 ps and then to 100 K, and relaxed it. r²SCAN in our DFT code at 500 eV (PAW, Γ point, dipole correction) then relaxed it for up to 12 steps, towards 0.12 eV/Å. Atoms tagged 0 stayed where the potentials put them, and those tagged 2 moved as one body. The undoped stacks' and crystalline oxides' values were calculated beforehand in our DFT code, with the same PAW files. A threshold shift is the vacuum step of a blank, which is the same stack with a layer of HfO₂, less this stack's. The learned potential is poor for open 4f shells, so it melted La in place of Pm, and only the DFT relaxation tells the two apart. There Pm is trivalent, with its 4f electrons held in the core, so their levels are left out of the gap.", "check_against_measurements": "This method missed its check: for six elements, differences between mean shifts were 0.32 V off, where 0.25 was allowed and predicting no change gives 0.44. That supports a large change's direction, and not its size. The other quantities are unchecked. No measured shift was compared for Ge. No measured shift was compared for Pm.", "limits": "There is no silicon channel, gate metal or fixed charge, and the layer was put at the interface by hand. The potentials have no explicit long-range electrostatics. PET-MAD's energies favour large dipoles more than r²SCAN's do, so it probably exaggerates differences between layers. The slab's free faces can set its gap. The melt's height is fixed by an assumed volume for each oxide, which the added thickness mostly repeats.", "note": "This is one small glass. Its step scatters from glass to glass by 0.6 to 1.2 V, depending on the layer, so only the mean of many is a prediction. A state's shares are as our DFT code divides it among the atoms, and another division would give other shares.", "caution": "Some of these results are doubtful; see the notes after them.", "zero_of_the_shifts": "The blank only adds HfO₂ to HfO₂, which should shift nothing, yet its vacuum step lies 0.26 ± 0.05 V from that of the stack with no layer, for an unknown cause. So the zero of these shifts is unsure by about that much, and those from the blank were mostly more negative than the measured ones. This layer's mean shift is negative from the blank and positive from the stack with no layer, so the calculation doesn't show which way it moves a threshold.", "threshold_shift_of_all_cells_V": {"mean": -0.233, "standard_error": 0.072, "cells": 126, "mean_from_the_stack_with_no_layer": 0.036}, "r2SCAN": {"vacuum_step_hafnia_less_silica_eV": -0.683, "slab_gap_eV": 4.355, "highest_filled_state_shares": {"O": 0.95, "Si": 0.02, "Hf": 0.02, "Ge": 0.0, "Pm": 0.01}, "lowest_empty_state_shares": {"O": 0.42, "Si": 0.0, "Hf": 0.56, "Ge": 0.02, "Pm": 0.01}, "threshold_shift_V": -0.372, "largest_force_left_eV_per_angstrom": 0.296, "dopants": {"Ge": {"effective_coordination_number": 4.07, "oxygen_bond_angstrom": 1.776, "share_of_its_oxygens_on_Si": 0.19, "share_of_its_oxygens_on_Hf": 0.62}, "Pm": {"effective_coordination_number": 4.96, "oxygen_bond_angstrom": 2.344, "share_of_its_oxygens_on_Si": 0.68, "share_of_its_oxygens_on_Hf": 0.26}}, "Si_O_Si_bridges": 43, "oxygens_on_one_Si": 11, "O_O_bonds": 0}, "structure_from_the_learned_potentials": {"cell_angstrom": [10.5, 10.5, 29.0], "elements": "O Si O O O Si Si Si Si O O Si O O Si O O Si O O O Si O O O O O Si Si Si O O O O O Si O Si O Si O O O Si Si O O O Si Si O O Si O Si O O O O O O Si O O Si O O O O O O Si Hf O O Hf O Hf O Hf O O Hf O Hf O O O O O Hf Hf Hf O O Hf O O O Hf O Hf O Hf O O O O Hf Hf Hf Hf O Hf O O O Hf O O O O O Hf O Hf O O O O Hf O O O O Hf O O O O O Hf O O Ge O Pm O Ge O O O Pm O Ge O Pm O O Pm Ge O O O O O", "tags": "0001011010000111101011011110001101000101110000011001111010000110010101112222112111222211111122212211222211112211122221122121221111122111212222111111111111111111111111", "positions_angstrom": [[9.705, 2.914, 5.142], [5.353, 4.503, 6.552], [2.316, 9.972, 5.666], [6.276, 3.379, 10.246], [0.91, 6.389, 7.482], [7.83, 2.436, 16.588], [5.278, 8.823, 10.556], [0.956, 6.766, 5.883], [2.324, 6.72, 13.383], [6.154, 0.969, 7.748], [7.594, 1.298, 5.58], [10.492, 2.656, 8.292], [0.578, 3.699, 7.196], [8.816, 7.735, 10.104], [4.896, 2.583, 10.785], [1.597, 7.344, 9.816], [1.98, 10.016, 10.18], [9.18, 1.547, 5.918], [5.669, 1.714, 11.885], [6.654, 5.392, 6.173], [1.225, 3.326, 11.39], [2.093, 8.472, 10.928], [1.204, 1.643, 8.67], [0.424, 8.621, 11.538], [9.635, 9.678, 16.564], [6.557, 9.07, 16.401], [9.599, 4.808, 11.965], [7.882, 5.614, 7.178], [3.874, 9.891, 6.203], [2.011, 6.292, 8.668], [9.651, 6.451, 20.059], [6.656, 6.001, 10.074], [5.508, 2.968, 6.035], [2.428, 5.493, 12.313], [10.183, 0.298, 5.569], [0.75, 9.684, 6.132], [4.953, 0.424, 5.5], [7.454, 7.278, 9.389], [9.308, 1.839, 7.517], [2.4, 4.406, 11.12], [9.883, 10.316, 9.797], [3.832, 3.66, 11.276], [0.666, 5.363, 5.06], [6.073, 1.426, 6.182], [3.725, 6.947, 6.365], [9.153, 5.271, 6.334], [5.13, 4.514, 8.173], [2.222, 4.922, 9.554], [10.098, 3.451, 11.318], [10.303, 4.247, 5.875], [4.221, 5.457, 5.908], [9.783, 3.201, 9.651], [0.919, 0.065, 9.125], [8.371, 9.657, 11.68], [6.344, 4.643, 9.268], [3.804, 10.355, 7.767], [9.252, 2.202, 11.925], [2.442, 7.147, 5.429], [4.506, 8.368, 6.128], [0.769, 9.697, 7.765], [0.193, 8.203, 5.666], [7.382, 8.849, 12.827], [5.977, 8.652, 11.99], [7.91, 7.113, 7.829], [4.909, 0.551, 8.717], [2.528, 8.064, 12.515], [7.689, 4.542, 8.4], [4.298, 1.89, 9.427], [3.37, 6.848, 7.962], [5.516, 10.38, 10.041], [6.235, 8.29, 9.344], [9.59, 8.982, 10.806], [0.903, 6.596, 23.502], [0.895, 2.594, 21.934], [0.903, 5.119, 22.118], [4.401, 1.342, 23.514], [0.874, 0.921, 18.354], [2.589, 10.279, 18.591], [2.652, 5.446, 23.934], [0.913, 2.28, 19.886], [3.7, 6.795, 17.738], [9.701, 1.254, 20.218], [6.15, 4.005, 22.408], [6.153, 0.194, 23.94], [0.899, 1.339, 23.514], [7.899, 10.373, 22.12], [6.223, 8.919, 20.196], [2.505, 3.762, 20.239], [7.992, 0.632, 18.7], [7.662, 3.384, 17.996], [6.184, 4.917, 18.303], [4.3, 2.454, 19.761], [7.901, 6.595, 23.504], [4.398, 7.843, 21.926], [0.901, 10.374, 22.112], [9.672, 5.058, 18.494], [2.65, 2.636, 23.888], [7.896, 2.596, 21.928], [4.43, 9.359, 18.397], [9.76, 10.237, 18.673], [6.153, 7.885, 23.882], [7.9, 1.344, 23.512], [4.402, 10.37, 22.125], [2.651, 4.004, 22.412], [9.524, 3.76, 20.095], [6.263, 3.723, 20.232], [2.695, 1.192, 20.129], [0.902, 6.674, 14.182], [6.151, 9.257, 22.41], [9.65, 9.26, 22.398], [6.309, 10.183, 18.139], [2.557, 5.049, 18.494], [8.07, 8.687, 18.3], [4.402, 6.59, 23.509], [2.645, 7.888, 23.879], [9.643, 2.64, 23.89], [7.897, 7.845, 21.919], [0.91, 7.533, 19.881], [2.697, 6.467, 20.006], [9.652, 5.45, 23.932], [4.4, 5.119, 22.119], [7.943, 5.993, 18.274], [9.651, 7.891, 23.869], [4.35, 7.778, 19.709], [4.398, 2.592, 21.929], [2.65, 9.256, 22.404], [0.816, 6.234, 18.181], [9.391, 1.922, 16.791], [9.703, 8.98, 20.29], [5.923, 6.444, 19.632], [7.811, 7.453, 19.844], [9.652, 0.196, 23.93], [6.151, 5.444, 23.932], [6.682, 1.266, 16.696], [0.903, 3.56, 18.216], [7.83, 2.26, 19.874], [2.646, 0.194, 23.933], [2.697, 4.822, 16.457], [7.9, 5.123, 22.117], [0.903, 7.845, 21.915], [6.148, 2.636, 23.883], [9.649, 4.008, 22.413], [4.367, 4.037, 18.484], [2.356, 10.074, 16.436], [0.28, 3.002, 16.58], [7.604, 3.162, 15.184], [9.134, 5.649, 14.061], [5.626, 5.439, 16.408], [3.979, 5.951, 16.116], [2.648, 8.987, 20.279], [8.027, 7.458, 13.24], [7.219, 9.989, 13.919], [6.132, 1.426, 14.237], [5.858, 1.255, 19.567], [8.222, 8.602, 16.427], [4.023, 1.425, 14.857], [7.871, 1.305, 10.553], [3.571, 1.494, 17.763], [0.983, 8.864, 18.375], [0.937, 8.062, 16.132], [2.902, 1.236, 16.102], [9.961, 4.535, 16.355], [3.776, 8.387, 10.472], [9.104, 7.211, 15.909], [1.503, 2.251, 15.65], [3.497, 6.76, 14.601]]}, "structure_after_r2SCAN": {"cell_angstrom": [10.5, 10.5, 29.0], "elements": "O Si O O O Si Si Si Si O O Si O O Si O O Si O O O Si O O O O O Si Si Si O O O O O Si O Si O Si O O O Si Si O O O Si Si O O Si O Si O O O O O O Si O O Si O O O O O O Si Hf O O Hf O Hf O Hf O O Hf O Hf O O O O O Hf Hf Hf O O Hf O O O Hf O Hf O Hf O O O O Hf Hf Hf Hf O Hf O O O Hf O O O O O Hf O Hf O O O O Hf O O O O Hf O O O O O Hf O O Ge O Pm O Ge O O O Pm O Ge O Pm O O Pm Ge O O O O O", "tags": "0001011010000111101011011110001101000101110000011001111010000110010101112222112111222211111122212211222211112211122221122121221111122111212222111111111111111111111111", "positions_angstrom": [[9.705, 2.914, 5.142], [5.353, 4.503, 6.552], [2.316, 9.972, 5.666], [6.273, 3.339, 10.237], [0.91, 6.389, 7.482], [7.16, 2.447, 16.235], [5.192, 8.843, 10.482], [0.956, 6.766, 5.883], [2.099, 6.802, 13.241], [6.154, 0.969, 7.748], [7.594, 1.298, 5.58], [10.492, 2.656, 8.292], [0.578, 3.699, 7.196], [8.64, 7.942, 10.019], [4.881, 2.574, 10.821], [1.552, 7.361, 9.784], [1.876, 10.082, 10.187], [9.18, 1.547, 5.918], [5.649, 1.669, 11.9], [6.654, 5.392, 6.173], [1.259, 3.265, 11.339], [1.982, 8.537, 10.857], [1.204, 1.643, 8.67], [0.273, 8.681, 11.437], [8.982, 9.877, 16.163], [5.839, 9.274, 15.98], [9.642, 4.8, 11.864], [7.882, 5.614, 7.178], [3.874, 9.891, 6.203], [2.011, 6.292, 8.668], [9.046, 6.522, 19.634], [6.667, 5.973, 10.085], [5.508, 2.968, 6.035], [2.273, 5.549, 12.208], [10.183, 0.298, 5.569], [0.75, 9.684, 6.132], [4.953, 0.424, 5.5], [7.352, 7.287, 9.352], [9.308, 1.839, 7.517], [2.378, 4.404, 11.085], [9.777, 10.441, 9.733], [3.847, 3.71, 11.265], [0.666, 5.363, 5.06], [6.073, 1.426, 6.182], [3.725, 6.947, 6.365], [9.153, 5.271, 6.334], [5.13, 4.514, 8.173], [2.218, 4.914, 9.52], [10.135, 3.416, 11.296], [10.303, 4.247, 5.875], [4.221, 5.457, 5.908], [9.762, 3.176, 9.643], [0.846, 0.102, 9.1], [8.248, 9.826, 11.641], [6.347, 4.625, 9.27], [3.804, 10.355, 7.767], [9.307, 2.179, 11.926], [2.442, 7.147, 5.429], [4.506, 8.368, 6.128], [0.769, 9.697, 7.765], [0.193, 8.203, 5.666], [7.342, 8.775, 12.631], [5.862, 8.748, 11.95], [7.91, 7.113, 7.829], [4.909, 0.551, 8.717], [2.372, 8.152, 12.416], [7.689, 4.542, 8.4], [4.281, 1.852, 9.476], [3.37, 6.848, 7.962], [5.614, 10.357, 9.977], [6.026, 8.156, 9.269], [9.455, 9.125, 10.737], [0.26, 6.687, 23.079], [0.252, 2.685, 21.51], [0.26, 5.21, 21.695], [3.758, 1.433, 23.091], [0.242, 0.998, 17.935], [1.954, 10.353, 18.173], [2.01, 5.536, 23.511], [0.279, 2.354, 19.466], [3.258, 6.758, 17.443], [9.083, 1.334, 19.814], [5.507, 4.096, 21.985], [5.51, 0.284, 23.517], [0.256, 1.43, 23.09], [7.256, 10.463, 21.696], [5.605, 9.033, 19.761], [1.847, 3.838, 19.82], [7.34, 0.671, 18.395], [7.019, 3.461, 17.584], [5.579, 4.999, 18.018], [3.661, 2.506, 19.352], [7.258, 6.686, 23.081], [3.754, 7.934, 21.503], [0.258, 10.465, 21.689], [9.058, 5.149, 18.076], [2.007, 2.726, 23.465], [7.253, 2.686, 21.505], [3.761, 9.395, 17.998], [9.108, 10.332, 18.243], [5.51, 7.976, 23.458], [7.257, 1.434, 23.089], [3.759, 10.461, 21.702], [2.008, 4.094, 21.989], [8.906, 3.84, 19.666], [5.65, 3.794, 19.839], [2.056, 1.258, 19.713], [0.645, 6.81, 13.994], [5.508, 9.348, 21.986], [9.007, 9.35, 21.975], [5.671, 10.176, 17.862], [1.945, 5.112, 18.101], [7.402, 8.765, 17.8], [3.758, 6.681, 23.086], [2.002, 7.979, 23.456], [9.0, 2.73, 23.467], [7.254, 7.936, 21.496], [0.29, 7.61, 19.448], [2.057, 6.541, 19.614], [9.009, 5.541, 23.509], [3.757, 5.21, 21.696], [7.331, 6.068, 17.891], [9.008, 7.981, 23.446], [3.721, 7.817, 19.314], [3.754, 2.682, 21.506], [2.006, 9.347, 21.981], [0.217, 6.294, 17.76], [8.742, 1.995, 16.495], [9.048, 9.045, 19.844], [5.345, 6.546, 19.326], [7.224, 7.57, 19.393], [9.009, 0.286, 23.507], [5.508, 5.534, 23.509], [6.005, 1.305, 16.456], [0.273, 3.626, 17.777], [7.21, 2.335, 19.474], [2.003, 0.284, 23.51], [2.18, 4.86, 16.077], [7.257, 5.213, 21.694], [0.26, 7.935, 21.492], [5.505, 2.727, 23.46], [9.006, 4.098, 21.99], [3.754, 4.1, 18.133], [1.723, 10.179, 15.994], [-0.35, 3.019, 16.179], [6.904, 2.834, 14.712], [9.074, 5.771, 13.79], [5.155, 5.373, 16.081], [3.537, 5.92, 15.834], [1.983, 9.064, 19.856], [7.998, 7.36, 12.682], [7.284, 9.616, 14.004], [5.606, 0.943, 14.189], [5.215, 1.322, 19.213], [7.55, 8.853, 15.771], [3.48, 1.41, 14.443], [7.857, 1.442, 10.585], [2.934, 1.574, 17.341], [0.353, 8.934, 17.919], [0.226, 8.422, 15.699], [2.311, 1.332, 15.667], [9.34, 4.555, 15.876], [3.677, 8.507, 10.418], [8.539, 7.428, 15.448], [0.875, 2.304, 15.208], [3.279, 6.832, 14.379]]}, "notes_on_the_results": {"known_limit": "Where our DFT code holds a lanthanide's 4f shell in the core, it uses pslibrary's PAW files with an added f projector. That projector was set by agreement with VASP, so a repeat in VASP isn't wholly independent. "}, "run_times": ["melt and quench of 2 cells with the learned potential PET-MAD, 64 runs (166 atoms): 2,229 to 7,440 s each on 4 vCPUs (AMD EPYC, Intel Xeon).", "r²SCAN relaxation in our DFT code, 127 runs (166 atoms): 146 to 2,264 s each on 16 vCPUs (AMD EPYC, Intel Xeon).", "HSE06 single point in our DFT code, 4 runs (166 atoms): 524 to 1,050 s each on 16 vCPUs (AMD EPYC, Intel Xeon)."]}